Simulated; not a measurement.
{"material": "amorphous SiO₂/largely crystalline HfO₂ with an oxide layer of 50% Bi and 50% Rb", "family": "dipole layers between amorphous silica and largely crystalline hafnia", "design": {"dopant": "Rb", "codopant": "Bi", "share": 50}, "added_cations_1e14_per_cm2": {"Bi": 3.63, "Rb": 3.63}, "method": "Learned potentials made this structure. NEP89 quenched the two films, and PET-MAD relaxed them, and then, with every mass set to 25 u, melted the middle of the stack at 5000 K, held it at 3200 K for 4.5 ps, cooled it to 1400 K in 9 ps and then to 100 K, and relaxed it. r²SCAN at 500 eV (PAW, Γ point, dipole correction) then relaxed it for up to 12 steps, towards 0.12 eV/Å. Atoms tagged 0 stayed where the potentials put them, and those tagged 2 moved as one body. The undoped stacks' and crystalline oxides' values were calculated beforehand in the DFT code, with the same PAW files. A threshold shift is the vacuum step of a blank, which is the same stack with a layer of HfO₂, less this stack's.", "check_against_measurements": "This method missed its check: for six elements, differences between mean shifts were 0.32 V off, where 0.25 was allowed and predicting no change gives 0.44. That supports a large change's direction, and not its size. The other quantities are unchecked. No measured shift was compared for Bi. No measured shift was compared for Rb.", "limits": "There is no silicon channel, gate metal or fixed charge, and the layer was put at the interface by hand. The potentials have no explicit long-range electrostatics. PET-MAD's energies favour large dipoles more than r²SCAN's do, so it probably exaggerates differences between layers. The slab's free faces can set its gap. The melt's height is fixed by an assumed volume for each oxide, which the added thickness mostly repeats.", "note": "This is one small glass. Its step scatters from glass to glass by 0.6 to 1.2 V, depending on the layer, so only the mean of many is a prediction. A state's shares are as the DFT code divides it among the atoms, and another division would give other shares.", "zero_of_the_shifts": "The blank only adds HfO₂ to HfO₂, which should shift nothing, yet its vacuum step lies 0.26 ± 0.05 V from that of the stack with no layer, for an unknown cause. So the zero of these shifts is unsure by about that much, and those from the blank were mostly more negative than the measured ones.", "threshold_shift_of_all_cells_V": {"mean": -1.422, "standard_error": 0.084, "cells": 125, "mean_from_the_stack_with_no_layer": -1.171}, "r2SCAN": {"vacuum_step_hafnia_less_silica_eV": -0.116, "slab_gap_eV": 3.209, "highest_filled_state_shares": {"Si": 0.0, "O": 0.94, "Hf": 0.05, "Rb": 0.0, "Bi": 0.0}, "lowest_empty_state_shares": {"Si": 0.02, "O": 0.45, "Hf": 0.05, "Rb": 0.01, "Bi": 0.47}, "threshold_shift_V": -1.045, "largest_force_left_eV_per_angstrom": 0.113, "dopants": {"Bi": {"effective_coordination_number": 3.88, "oxygen_bond_angstrom": 2.244, "share_of_its_oxygens_on_Si": 0.33, "share_of_its_oxygens_on_Hf": 0.8}, "Rb": {"effective_coordination_number": 6.18, "oxygen_bond_angstrom": 2.954, "share_of_its_oxygens_on_Si": 0.33, "share_of_its_oxygens_on_Hf": 0.71}}, "Si_O_Si_bridges": 45, "oxygens_on_one_Si": 6, "O_O_bonds": 0}, "structure_from_the_learned_potentials": {"cell_angstrom": [10.5, 10.5, 30.0], "elements": "Si Si O O Si O Si O Si Si O O O O O O Si O O Si O O Si O O O O O Si O O O O Si O O Si Si O O Si O Si Si O O Si Si O O O O O O Si O O O O O O O Si O O Si O Si Si O O Si O O O O O O Hf O Hf O O O Hf O O O O O O O Hf O O Hf O O O Hf O Hf Hf Hf Hf O Hf O Hf Hf O Hf O O O O O Hf O O Hf Hf O O Hf Hf O O O O O O O O O Hf Hf O O O Hf O Hf Hf O Rb Bi O Rb O O Bi O Rb Bi O Bi O O Rb", "tags": "0101000011100001110111100100111111100110000111000101011000111001111011102221111221112111112212221111212212212112212121122121211112111222112111121111111111111111", "positions_angstrom": [[4.026, 0.804, 6.303], [8.1, 3.713, 12.159], [7.85, 9.579, 5.457], [7.703, 6.652, 10.037], [6.425, 9.243, 6.215], [7.815, 1.216, 8.671], [9.622, 6.257, 6.132], [5.628, 2.714, 8.95], [4.791, 7.904, 10.973], [2.738, 2.512, 10.688], [1.362, 5.496, 11.791], [0.784, 2.546, 5.612], [5.471, 4.987, 5.664], [0.204, 5.222, 5.432], [9.85, 6.064, 7.751], [5.314, 7.679, 9.447], [6.861, 2.01, 9.774], [1.873, 10.146, 9.93], [6.724, 6.075, 7.724], [6.34, 6.444, 9.2], [3.653, 3.83, 10.438], [2.061, 9.553, 12.746], [0.469, 4.195, 11.39], [9.876, 7.841, 5.785], [8.093, 5.905, 5.623], [6.127, 0.98, 10.78], [2.8, 4.302, 5.552], [1.184, 4.244, 7.625], [7.492, 6.77, 11.631], [3.608, 1.412, 11.446], [1.674, 6.186, 9.258], [2.276, 2.091, 9.22], [7.697, 3.094, 10.683], [4.723, 4.021, 9.227], [5.631, 5.166, 9.887], [3.598, 0.368, 7.837], [8.024, 10.09, 8.581], [1.894, 6.678, 10.793], [5.967, 7.288, 11.947], [4.524, 2.376, 6.147], [1.084, 0.961, 5.916], [5.212, 10.276, 5.831], [9.383, 9.387, 6.027], [8.759, 9.422, 11.577], [9.717, 3.903, 12.345], [5.233, 0.643, 13.267], [1.238, 4.073, 6.013], [2.177, 0.593, 8.625], [4.113, 4.438, 7.804], [4.596, 9.452, 11.297], [6.049, 7.687, 5.816], [3.439, 7.023, 11.186], [2.629, 0.649, 5.435], [8.16, 9.475, 10.067], [4.903, 0.48, 11.711], [6.734, 9.429, 7.817], [9.28, 9.691, 7.632], [1.032, 0.646, 7.503], [10.358, 4.445, 9.899], [1.451, 2.92, 11.562], [0.959, 7.951, 10.96], [10.432, 10.447, 5.334], [4.257, 4.004, 6.247], [7.87, 10.274, 12.605], [7.6, 5.305, 12.33], [1.268, 9.5, 11.371], [7.554, 2.853, 13.373], [0.467, 5.274, 8.645], [4.934, 0.872, 14.856], [8.606, 7.848, 12.124], [10.234, 10.063, 11.559], [6.55, 6.152, 6.13], [5.415, 10.019, 23.854], [7.88, 8.6, 22.512], [2.865, 10.143, 23.967], [8.143, 9.075, 18.059], [4.128, 10.279, 19.74], [0.158, 1.606, 21.968], [4.286, 3.451, 16.756], [10.388, 10.17, 24.01], [9.716, 1.596, 23.657], [6.874, 9.852, 20.268], [0.093, 8.316, 21.9], [1.871, 6.36, 20.105], [9.483, 4.933, 23.524], [0.394, 5.109, 17.658], [3.965, 5.23, 15.711], [4.77, 6.63, 19.274], [1.524, 3.178, 20.227], [0.205, 5.014, 21.872], [2.976, 6.8, 23.895], [7.904, 4.748, 22.34], [3.047, 1.484, 19.62], [0.48, 3.259, 23.804], [8.349, 6.626, 23.985], [6.636, 10.204, 22.284], [7.104, 7.272, 20.439], [9.228, 1.014, 18.098], [5.207, 5.372, 21.767], [4.984, 6.443, 17.077], [5.444, 1.544, 22.048], [5.347, 8.701, 19.725], [4.12, 8.482, 23.406], [1.809, 3.255, 22.278], [6.84, 8.719, 16.478], [2.632, 8.509, 21.991], [1.521, 10.206, 22.361], [9.386, 6.431, 19.699], [4.171, 1.296, 23.658], [9.882, 9.994, 17.045], [4.143, 3.139, 20.153], [9.542, 8.275, 23.562], [0.289, 6.686, 23.866], [5.258, 8.511, 21.781], [2.71, 5.047, 22.051], [9.339, 10.397, 20.559], [5.697, 1.986, 24.666], [3.7, 5.068, 20.059], [5.276, 8.671, 17.711], [8.567, 3.206, 24.366], [6.846, 6.574, 22.468], [0.209, 4.88, 19.644], [7.955, 1.116, 22.936], [0.011, 8.704, 18.605], [4.239, 5.183, 23.56], [8.795, 8.652, 19.896], [6.219, 0.036, 15.509], [1.538, 0.074, 20.348], [3.446, 0.39, 15.259], [3.396, 3.26, 23.729], [2.922, 7.218, 17.071], [7.145, 6.7, 17.426], [5.776, 4.468, 17.54], [5.468, 7.012, 23.842], [2.65, 1.391, 22.137], [1.603, 6.71, 22.297], [10.341, 1.434, 19.756], [0.037, 1.04, 15.699], [5.928, 4.539, 24.346], [3.159, 4.749, 18.134], [1.921, 1.311, 16.355], [1.464, 9.55, 16.578], [1.963, 5.401, 16.47], [6.757, 3.053, 23.426], [1.332, 1.336, 18.271], [9.072, 6.548, 14.691], [8.145, 0.818, 14.345], [9.442, 3.329, 19.594], [6.642, 1.887, 19.299], [2.175, 3.296, 15.986], [1.245, 6.662, 15.065], [2.064, 8.438, 18.847], [8.664, 9.335, 15.536], [9.089, 3.307, 16.647], [2.468, 8.445, 14.986], [5.777, 7.4, 15.452], [7.434, 5.577, 19.169], [5.139, 2.429, 15.232], [3.746, 1.757, 17.71], [4.734, 4.747, 13.156]]}, "structure_after_r2SCAN": {"cell_angstrom": [10.5, 10.5, 30.0], "elements": "Si Si O O Si O Si O Si Si O O O O O O Si O O Si O O Si O O O O O Si O O O O Si O O Si Si O O Si O Si Si O O Si Si O O O O O O Si O O O O O O O Si O O Si O Si Si O O Si O O O O O O Hf O Hf O O O Hf O O O O O O O Hf O O Hf O O O Hf O Hf Hf Hf Hf O Hf O Hf Hf O Hf O O O O O Hf O O Hf Hf O O Hf Hf O O O O O O O O O Hf Hf O O O Hf O Hf Hf O Rb Bi O Rb O O Bi O Rb Bi O Bi O O Rb", "tags": "0101000011100001110111100100111111100110000111000101011000111001111011102221111221112111112212221111212212212112212121122121211112111222112111121111111111111111", "positions_angstrom": [[4.026, 0.804, 6.303], [8.071, 3.805, 12.097], [7.85, 9.579, 5.457], [7.7, 6.728, 9.998], [6.425, 9.243, 6.215], [7.815, 1.216, 8.671], [9.622, 6.257, 6.132], [5.628, 2.714, 8.95], [4.776, 7.943, 10.945], [2.726, 2.534, 10.662], [1.336, 5.514, 11.788], [0.784, 2.546, 5.612], [5.471, 4.987, 5.664], [0.204, 5.222, 5.432], [9.85, 6.064, 7.751], [5.277, 7.689, 9.414], [6.871, 2.025, 9.764], [1.886, 10.12, 9.891], [6.724, 6.075, 7.724], [6.33, 6.47, 9.193], [3.632, 3.853, 10.4], [2.025, 9.704, 12.699], [0.458, 4.2, 11.393], [9.876, 7.841, 5.785], [8.093, 5.905, 5.623], [6.135, 0.992, 10.754], [2.8, 4.302, 5.552], [1.184, 4.244, 7.625], [7.511, 6.869, 11.593], [3.606, 1.431, 11.385], [1.645, 6.216, 9.267], [2.239, 2.096, 9.207], [7.698, 3.144, 10.629], [4.736, 4.028, 9.223], [5.64, 5.18, 9.882], [3.598, 0.368, 7.837], [8.024, 10.09, 8.581], [1.874, 6.704, 10.806], [5.973, 7.348, 11.898], [4.524, 2.376, 6.147], [1.084, 0.961, 5.916], [5.212, 10.276, 5.831], [9.383, 9.387, 6.027], [8.744, 9.511, 11.559], [9.694, 3.88, 12.322], [5.228, 0.736, 13.222], [1.238, 4.073, 6.013], [2.177, 0.593, 8.625], [4.113, 4.438, 7.804], [4.575, 9.486, 11.277], [6.049, 7.687, 5.816], [3.425, 7.058, 11.175], [2.629, 0.649, 5.435], [8.13, 9.482, 10.057], [4.901, 0.517, 11.679], [6.734, 9.429, 7.817], [9.28, 9.691, 7.632], [1.032, 0.646, 7.503], [10.364, 4.44, 9.893], [1.454, 2.937, 11.556], [0.954, 7.982, 11.002], [10.432, 10.447, 5.334], [4.257, 4.004, 6.247], [7.881, 10.409, 12.551], [7.657, 5.407, 12.262], [1.243, 9.551, 11.333], [7.415, 3.017, 13.294], [0.467, 5.274, 8.645], [4.883, 1.184, 14.76], [8.602, 7.946, 12.114], [10.222, 10.132, 11.472], [6.55, 6.152, 6.13], [5.212, 10.524, 23.631], [7.678, 9.104, 22.288], [2.662, 10.647, 23.744], [8.024, 9.487, 17.925], [3.98, 10.73, 19.543], [-0.039, 2.121, 21.746], [4.179, 3.838, 16.528], [10.185, 10.675, 23.787], [9.514, 2.1, 23.434], [6.705, 10.313, 20.059], [-0.158, 8.78, 21.64], [1.701, 6.82, 19.842], [9.281, 5.438, 23.301], [0.242, 5.514, 17.402], [3.85, 5.614, 15.477], [4.66, 7.027, 19.059], [1.365, 3.689, 19.998], [0.005, 5.514, 21.64], [2.774, 7.305, 23.672], [7.702, 5.252, 22.117], [2.91, 1.934, 19.418], [0.277, 3.764, 23.581], [8.147, 7.13, 23.762], [6.434, 10.709, 22.061], [6.942, 7.745, 20.238], [9.124, 1.42, 17.857], [5.019, 5.848, 21.548], [4.86, 6.821, 16.864], [5.242, 2.048, 21.825], [5.201, 9.15, 19.519], [3.917, 8.987, 23.182], [1.607, 3.76, 22.055], [6.737, 9.087, 16.356], [2.43, 9.014, 21.768], [1.318, 10.71, 22.138], [9.196, 6.848, 19.463], [3.969, 1.8, 23.435], [9.781, 10.337, 16.916], [3.994, 3.598, 19.939], [9.339, 8.779, 23.339], [0.087, 7.19, 23.643], [5.06, 8.982, 21.563], [2.507, 5.552, 21.827], [9.155, 10.917, 20.344], [5.494, 2.491, 24.443], [3.532, 5.507, 19.845], [5.124, 9.081, 17.515], [8.364, 3.71, 24.143], [6.643, 7.079, 22.244], [0.038, 5.34, 19.404], [7.753, 1.62, 22.713], [-0.101, 9.127, 18.506], [4.036, 5.688, 23.336], [8.664, 9.117, 19.793], [6.184, 0.471, 15.507], [1.361, 0.583, 20.133], [3.382, 0.718, 15.133], [3.193, 3.764, 23.505], [2.793, 7.566, 16.9], [7.013, 7.101, 17.26], [5.684, 4.852, 17.28], [5.265, 7.516, 23.618], [2.447, 1.896, 21.913], [1.4, 7.214, 22.074], [10.19, 1.912, 19.529], [-0.051, 1.333, 15.485], [5.725, 5.043, 24.123], [3.054, 5.141, 17.893], [1.817, 1.678, 16.164], [1.394, 9.91, 16.479], [1.841, 5.756, 16.246], [6.554, 3.557, 23.203], [1.212, 1.826, 18.053], [8.977, 6.852, 14.77], [8.16, 1.043, 14.251], [9.263, 3.797, 19.337], [6.52, 2.31, 19.009], [2.064, 3.659, 15.755], [1.162, 7.05, 14.85], [1.972, 8.857, 18.609], [8.594, 9.608, 15.404], [8.915, 3.678, 16.421], [2.442, 8.79, 14.843], [5.65, 7.812, 15.274], [7.25, 6.0, 19.029], [5.002, 2.777, 14.998], [3.641, 2.165, 17.507], [4.735, 4.853, 13.012]]}, "run_times": ["melt and quench of 2 cells with the learned potential PET-MAD, 64 runs (160 atoms): 1,852 to 6,949 s each on 4 vCPUs (AMD EPYC, Intel Xeon).", "r²SCAN relaxation, 125 runs (160 atoms): 99 to 931 s each on 16 vCPUs (AMD EPYC, Intel Xeon).", "HSE06 single point, 3 runs (160 atoms): 389 to 431 s each on 16 vCPUs (AMD EPYC)."]}